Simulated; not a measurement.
{"formula": "Ni3ZnGa2", "space_group": "P4/mmm", "property": "relaxed structure and formation energy", "method": {"name": "r²SCAN", "program": "dft", "known_error": "On alloys and other crystals with few anions or none in our tests, it missed measured formation enthalpies by 0.05 eV per atom and volumes by 1.5% on average."}, "notes": ["A learned potential took the relaxation's first steps, and DFT finished it. No distortion of lower symmetry was looked for, except any that an order of spins or orbitals brings, so the crystal may be unstable against one.", "The hull is built from a list of measured and predicted phases of these elements, in the same method. Most of those were relaxed by a learned potential and then loosely by DFT, which in a few left the potential's cell as it was.", "In our tests the cohesive energies of 22 transition metals missed by 0.4 eV per atom on average, and a compound carries its elements' errors in proportion.", "The states at the Fermi level are averaged over about 0.1 eV.", "A label such as Ni1 counts that element's sites, in the structure's order.", "The formation energy is relative to ferromagnetic fcc Ni, hcp Zn and α-Ga.", "Our list of phases has no other structure of this formula, so none was compared."], "values": {"formation_energy_eV_per_atom": -0.335, "energy_above_hull_meV_per_atom": 25, "cohesive_energy_eV_per_atom": 3.85, "band_gap_eV": 0.0, "states_at_fermi_level_per_eV_per_atom": 0.46, "unenhanced_sommerfeld_coefficient_mJ_per_K2_per_mol_of_atoms": 1.09, "density_g_per_cm3": 8.92, "volume_Å3_per_atom": 11.81, "magnetic_order": "none", "dimensions_of_bonding": 3, "is_polar": false, "nearest_neighbours_Å": {"Ni–Ga": 2.45, "Ni–Zn": 2.51}, "neighbours": {"Ni1": "8 Ga at 2.49 Å and 6 Ni (2 at 2.82 and 4 at 2.87 Å)", "Ni2": "4 Ga at 2.45 Å, 4 Zn at 2.51 Å and 6 Ni (1 at 2.82, 4 at 2.87 and 1 at 2.93 Å)", "Zn": "8 Ni at 2.51 Å, 2 Ga at 2.84 Å and 4 Zn at 2.87 Å", "Ga": "8 Ni (4 at 2.45 and 4 at 2.49 Å), 1 Zn at 2.84 Å and 5 Ga (4 at 2.87 and 1 at 2.89 Å)"}, "lowest_mixture_of_other_formulas": [{"formula": "Ni3ZnGa3", "space_group": "Ia-3d", "share_of_atoms": 0.416, "formation_energy_eV_per_atom": -0.393, "structure_is_from": "the Materials Project"}, {"formula": "Ni13Ga9", "space_group": "C2/m", "share_of_atoms": 0.327, "formation_energy_eV_per_atom": -0.376, "structure_is_from": "the Materials Project"}, {"formula": "Ni6Zn5Ga", "space_group": "P2/m", "share_of_atoms": 0.257, "formation_energy_eV_per_atom": -0.286, "structure_is_from": "Alexandria"}], "energy_above_that_mixture_meV_per_atom": 25}, "structure": {"cell": {"a": 2.874, "c": 8.578}, "sites": [["Ni", "1a", 0, 0, 0], ["Ni", "2g", 0, 0, 0.3291], ["Zn", "1d", 0.5, 0.5, 0.5], ["Ga", "2h", 0.5, 0.5, 0.1687]], "relaxed_in": "r²SCAN", "before_relaxation": {"source": "a calculated one from the Alexandria database", "space_group": "P4/mmm", "cell": {"a": 2.93, "c": 8.61}, "sites": [["Ni", "1a", 0, 0, 0], ["Ni", "2g", 0, 0, 0.3281], ["Zn", "1d", 0.5, 0.5, 0.5], ["Ga", "2h", 0.5, 0.5, 0.1684]]}}, "notes_on_the_results": {"notes": ["The relaxed crystal is itself among the listed phases, one from Alexandria.", "No lower state came from starting with parallel or opposed spins."]}, "run_times": {"relaxation_and_ground_state": ["The learned potential PET-OMat, first guess at the structure, which DFT may not use (6 atoms): 8 s on 4 vCPUs (AMD EPYC).", "r²SCAN single point, 14 runs: from 8 s (6 atoms, 432 k-points, spin-polarised, light settings) to 52 s (12 atoms, 216 k-points, spin-polarised, light settings) on 4 vCPUs, summing to 7.2 min.", "r²SCAN relaxation (6 atoms, 486 k-points, 7 steps): 44 s on 4 vCPUs (Intel Xeon).", "r²SCAN single point with band energies (6 atoms, 588 k-points, bands at 288 k-points): 30 s on 4 vCPUs (Intel Xeon).", "Together these used 34 vCPU-minutes."]}}